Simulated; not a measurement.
{"formula": "Sc2AuZn", "space_group": "Pmmn", "property": "relaxed structure and formation energy", "method": {"name": "r²SCAN", "program": "our DFT code", "known_error": "On alloys and other crystals with few anions or none in our tests, it missed measured formation enthalpies by 0.05 eV per atom and volumes by 1.5% on average. Its competing phases and elements may have used any of our builds. Put on one zero, their energies agreed within 0.13 meV per atom in nine of ten, but about one magnetic run in fifty ended in another state."}, "notes": ["The values with spin–orbit coupling rest on a further run, with no atom moved. All the others leave it out. In our tests on six compounds, our DFT code and VASP differed by 0.01 eV per atom on average in the coupling's effect on the formation energy.", "The hull is built from a list of measured and predicted phases of these elements, in the same method. Most of those were relaxed by a learned potential and then loosely by DFT, which in a few left the potential's cell as it was.", "In our tests the cohesive energies of 22 transition metals missed by 0.4 eV per atom on average, and a compound carries its elements' errors in proportion.", "The states at the Fermi level are averaged over about 0.1 eV.", "The formation energy is relative to hcp Sc (ferromagnetic in r²SCAN, unlike the real metal; the moments lower that metal by about 40 meV per Sc atom), fcc Au and hcp Zn."], "caution": "Some of these results are doubtful; see the notes after them.", "structure": {"origin_choice": 2, "cell": {"a": 4.676, "b": 6.54, "c": 4.928}, "sites": [["Sc", "4e", 0.25, 0.5036, 0.2229], ["Au", "2a", 0.25, 0.25, 0.6819], ["Zn", "2b", 0.25, 0.75, 0.6991]], "relaxed_in": "r²SCAN", "before_relaxation": {"source": "a calculated one from the Alexandria database", "space_group": "Pmmn", "origin_choice": 2, "cell": {"a": 4.739, "b": 6.614, "c": 4.91}, "sites": [["Sc", "4e", 0.25, 0.5028, 0.2272], ["Au", "2a", 0.25, 0.25, 0.6935], ["Zn", "2b", 0.25, 0.75, 0.709]]}}, "values": {"formation_energy_eV_per_atom": -0.646, "energy_above_hull_meV_per_atom": 0, "cohesive_energy_eV_per_atom": 3.88, "band_gap_eV": 0.0, "states_at_fermi_level_per_eV_per_atom": 0.3, "unenhanced_sommerfeld_coefficient_mJ_per_K2_per_mol_of_atoms": 0.71, "density_g_per_cm3": 7.76, "volume_Å3_per_atom": 18.84, "magnetic_order": "none", "formation_energy_with_spin_orbit_eV_per_atom": -0.671, "band_gap_with_spin_orbit_eV": 0.0, "states_at_fermi_level_with_spin_orbit_per_eV_per_atom": 0.32, "dimensions_of_bonding": 3, "is_polar": false, "nearest_neighbours_Å": {"Sc–Au": 2.8, "Sc–Zn": 2.85}, "neighbours": {"Sc": "4 Au (1 at 2.80, 2 at 2.88 and 1 at 3.14 Å), 4 Zn (1 at 2.85, 2 at 2.89 and 1 at 3.04 Å) and 6 Sc at 3.21 to 3.60 Å", "Au": "8 Sc (2 at 2.80, 4 at 2.88 and 2 at 3.14 Å) and 4 Zn (2 at 3.00 and 2 at 3.27 Å) [distorted anticuboctahedron]", "Zn": "8 Sc (2 at 2.85, 4 at 2.89 and 2 at 3.04 Å) and 4 Au (2 at 3.00 and 2 at 3.27 Å) [distorted anticuboctahedron]"}, "lowest_mixture_of_other_formulas": [{"formula": "Sc4AuZn3", "space_group": "P4/mmm", "share_of_atoms": 0.5, "formation_energy_eV_per_atom": -0.53, "structure_is_by_analogy": true}, {"formula": "Sc4Au3Zn", "space_group": "R-3m", "share_of_atoms": 0.5, "formation_energy_eV_per_atom": -0.754, "structure_is_from": "Alexandria"}], "energy_above_that_mixture_meV_per_atom": -4}, "notes_on_the_results": {"notes": ["DFT reaches this structure both by itself and after a learned potential has taken the relaxation's first steps. No distortion of lower symmetry was looked for, except any that an order of spins or orbitals brings, so the crystal may be unstable against one.", "Another structure of this formula, one from OQMD in space group P4/mmm, lies 4 meV per atom below the crystal, which counts as a tie, and has nearly the same volume.", "No lower state came from starting with parallel spins."]}, "run_times": {"relaxation_and_ground_state": ["The learned potential PET-MAD, first guess at the structure, which DFT may not use (8 atoms): 16 s on 4 vCPUs (AMD EPYC).", "Our DFT code, r²SCAN single point, 6 runs (8 atoms): from 13 s (216 k-points, light settings) to 32 s (576 k-points) on 4 vCPUs (Intel Xeon), summing to 2.2 min.", "Our DFT code, r²SCAN relaxation (8 atoms, 240 k-points, 8 steps): 16 s on 16 vCPUs (Intel Xeon).", "Our DFT code, r²SCAN relaxation (8 atoms, 96 k-points, 4 steps): 14 s on 4 vCPUs (Intel Xeon).", "Our DFT code, r²SCAN single point with band energies (8 atoms, 280 k-points, bands at 260 k-points): 12 s on 16 vCPUs (Intel Xeon).", "Our DFT code, r²SCAN single point with density of states (8 atoms, 108 k-points, 864-point k-mesh for the density of states): 21 s on 4 vCPUs (Intel Xeon).", "Our DFT code, r²SCAN+SOC single point with density of states (8 atoms, 108 k-points, 864-point k-mesh for the density of states): 17 s on 16 vCPUs (AMD EPYC).", "Together these used 24 vCPU-minutes."]}}